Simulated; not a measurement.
{"film": "amorphous InGaZnO₄", "defect": "one added H", "method": "Plane-wave PAW DFT in VASP 6.6.1, with the potentials In_d, Ga_d_GW, Zn, O and H, at 450 eV, in a periodic amorphous cell of about 72 metal atoms, made self-consistent at the one k-point (¼, ¼, ¼). Each run begins with a rough one in PBEsol, which in a charged cell gives a BRMIX warning, as it starts from neutral atoms. Every run is a single point at a structure that r²SCAN relaxed in our DFT code, in a cell that a learned potential had quenched. A defect's structure is a minimum from a search about one site. It needn't be the lowest there, nor its charge the stable one. The cell has one defect for about 100 O, and a uniform background cancels any charge. Its O are matched to the perfect film's by the least movement, which also names any vacant site, and a distance from the defect is from the nearest of that site and its H. The O K edge is the absorption of X-rays by one O's 1s electron, in the dipole approximation, as the mean of three polarisations. The cell is made self-consistent, without spin, with a whole 1s electron or half of one taken from that O and from the cell, in the meta-GGA r²SCAN or LAK. With that density held, the empty levels are found at four special k-points. A line's energy is its level, plus the cost in total energy of the whole hole in the same functional, plus one constant for each method, which puts crystalline ZnO's highest peak at 537.6 eV, the median of seven published spectra, which span 1.1 eV. Lines are Gaussians, 1 eV wide at half height, and there are no vibrations or excitations of a second electron. Everything is for 528 to 548 eV. The edge is where the cross-section first reaches 0.25 Mb, the mean energy is weighted by it, and a peak is a maximum that stands out by 3% of the highest. An initial-state shift is the depth of r²SCAN's 1s level with no hole, less the mean in the perfect cell. For that, the levels of the half of the atoms that lie furthest from the defect are aligned with the perfect cell's. The O is the hydroxyl's, or at a vacancy the one within 4 Å whose level the vacancy changes most, up or down. It's compared with the O at the same site of the perfect film. A film's spectrum would be the mean over all its O. The initial-state shifts aren't corrected for the charged defect's periodic images or background. In, Ga and Zn count as bonded to O within 2.65, 2.35 and 2.5 Å, and to H within 2.45, 2.2 and 2.25, and H to O within 1.3.", "film's_making": "The film is modelled by 8 cubic, periodic and stoichiometric cells of 168 atoms, with no surface and no hydrogen of their own. A learned potential cooled each from a melt, at 10 K/ps from 1,900 to 700 K, at no pressure. r²SCAN relaxed the cells to zero pressure, though a cube keeps a shear stress of about 1 GPa, and aged them: it put a vacancy (neutral, and +2) or a proton at each O, or a hydride beside each metal atom, relaxed, undid that and relaxed again, and kept any form that was over 0.04 eV lower with no O–O or metal–metal bond. A wider search can still find lower ones. A sputtered or ALD film isn't made so, and its structure may differ.", "known_errors": "At three sites in r²SCAN with a whole hole, a 3×3×3 mesh in place of the four k-points changed the cross-section by 1% on average, and moved the edge and peaks by at most 0.1 eV, though a faint peak can come or go. No larger cell was tried, and no second code has repeated a spectrum.", "lab_check": "Six measured peaks of crystalline β-Ga₂O₃, In₂O₃ and Mg(OH)₂ were compared with our nearest ones. On the scale that we had fixed beforehand, from the highest peaks of ZnO and MgO, r²SCAN's with a whole hole were 1.0 eV off on average, or 30% of the peaks' spacing, which misses our bar of 15%. That matched different peaks of MgO, so after seeing the spectra we set the scale here on ZnO alone. On it the miss is 0.5 eV (15%) with a whole hole in either functional, which is no fresh test. Half a hole does as well on the oxides, but gives no separate first peak in the hydroxide. The heights weren't checked, and we found no measured spectrum of a film like these or of a defect.", "series": "O K edges: added H atoms in amorphous InGaZnO₄", "cell": {"name": "cell 6, site 92", "atoms_with_no_defect": "In24 Ga24 Zn24 O96", "side_Å": 12.75, "film's_density_g/cm³": 5.84}, "charge": "+1", "hydrogen_is": "a hydroxyl", "atoms_within_4_Å_of_the_defect_or_described_below,_by_their_numbers_in_this_cell,_xyz_in_Å": "H 168: 0.00 0.00 0.00; O 84: -0.41 0.01 0.89; O 120: 0.32 -0.63 -1.87; Zn 58: 1.22 -0.46 1.94; O 92: -1.82 1.35 -0.85; In 10: -2.47 -0.40 0.35; Zn 65: 0.31 -2.38 -0.88; Ga 31: -0.34 2.55 -0.44; O 164: 1.69 -1.91 0.80; O 104: 1.39 2.17 -0.92; Zn 60: -1.38 0.11 -2.38; O 163: -1.55 -2.38 -0.11; Zn 66: 1.96 0.36 -2.34; Zn 68: -0.99 1.64 2.43; O 140: 2.86 0.60 1.42; O 103: -0.32 3.02 1.33; O 128: 0.80 0.96 3.24; O 167: -2.53 0.28 2.54; O 116: -2.98 -0.95 -1.91; Ga 28: 3.24 1.96 0.06; O 160: 3.57 0.49 -1.21; In 0: 3.63 -1.36 0.00", "about_this_form": ["A wider search in r²SCAN has since found a lower form at this site and charge."], "O": "atom 84", "is": "a hydroxyl's O", "neighbours_(and_how_many_O_each_metal_has)": "Zn at 1.99 Å (4 O), In at 2.18 Å (6 O), Zn at 2.31 Å (5 O); H at 0.978 Å", "from_the_defect_Å": 0.98, "in_the_perfect_film": "Zn at 1.91 Å (4 O), Zn at 2.06 Å (5 O), In at 2.09 Å (5 O), In at 2.28 Å (6 O)", "moved_from_there_Å": 0.95, "initial-state_shift_in_r²SCAN_eV": 0.62, "of_which_the_change_from_the_perfect_film_eV": 0.7, "absorption_in_the_perfect_film": {"cross-section_in_Mb_at_every_0.5_eV_from_528_eV": {"r²SCAN, whole hole": "0.00 0.00 0.00 0.00 0.01 0.03 0.09 0.21 0.40 0.63 0.87 1.05 1.13 0.88 0.56 0.48 0.57 0.61 0.59 0.55 0.60 0.64 0.57 0.53 0.53 0.52 0.51 0.53 0.51 0.46 0.41 0.44 0.55 0.63 0.62 0.53 0.44 0.36 0.32 0.34 0.35", "r²SCAN, half a hole": "0.00 0.00 0.00 0.00 0.02 0.06 0.14 0.26 0.42 0.66 0.88 1.06 1.17 0.96 0.68 0.66 0.72 0.72 0.66 0.67 0.76 0.72 0.65 0.64 0.63 0.62 0.65 0.65 0.58 0.49 0.46 0.52 0.64 0.73 0.72 0.62 0.52 0.44 0.43 0.42 0.40", "LAK, whole hole": "0.00 0.00 0.00 0.00 0.01 0.04 0.10 0.23 0.43 0.68 0.93 1.10 1.07 0.75 0.47 0.46 0.57 0.60 0.57 0.52 0.58 0.61 0.53 0.50 0.50 0.49 0.49 0.51 0.49 0.45 0.41 0.44 0.55 0.62 0.58 0.50 0.42 0.35 0.31 0.33 0.35"}, "peaks_in_eV_(and_Mb)": {"r²SCAN, whole hole": "533.9 (1.13), 536.5 (0.61), 538.4 (0.64), 544.6 (0.64)", "r²SCAN, half a hole": "533.9 (1.17), 536.2 (0.73), 538.1 (0.76), 541.2 (0.66), 544.7 (0.74)", "LAK, whole hole": "533.7 (1.12), 536.5 (0.60), 538.3 (0.61), 544.5 (0.62)"}, "edge_eV": {"r²SCAN, whole hole": 531.62, "r²SCAN, half a hole": 531.46, "LAK, whole hole": 531.56}, "mean_energy_eV": {"r²SCAN, whole hole": 538.83, "r²SCAN, half a hole": 538.96, "LAK, whole hole": 538.77}}, "absorption_with_the_defect": {"cross-section_in_Mb_at_every_0.5_eV_from_528_eV": {"r²SCAN, whole hole": "0.00 0.00 0.00 0.00 0.00 0.00 0.00 0.00 0.02 0.07 0.17 0.34 0.52 0.71 0.88 1.06 1.15 0.90 0.75 0.85 0.97 1.00 1.01 0.97 0.83 0.67 0.59 0.55 0.55 0.56 0.53 0.47 0.43 0.42 0.43 0.44 0.46 0.47 0.40 0.32 0.29", "r²SCAN, half a hole": "0.00 0.00 0.00 0.00 0.00 0.00 0.00 0.02 0.05 0.11 0.21 0.34 0.47 0.52 0.53 0.55 0.66 0.84 0.88 0.84 0.89 0.97 1.14 1.35 1.23 0.98 0.84 0.80 0.81 0.76 0.67 0.58 0.54 0.54 0.53 0.56 0.61 0.56 0.45 0.36 0.35", "LAK, whole hole": "0.00 0.00 0.00 0.00 0.00 0.00 0.00 0.00 0.02 0.06 0.15 0.32 0.51 0.73 0.94 1.13 1.15 0.85 0.71 0.83 0.96 0.96 0.95 0.90 0.80 0.66 0.58 0.54 0.53 0.55 0.53 0.48 0.43 0.42 0.43 0.42 0.44 0.46 0.41 0.33 0.29"}, "peaks_in_eV_(and_Mb)": {"r²SCAN, whole hole": "535.9 (1.16), 538.9 (1.01), 546.3 (0.48)", "r²SCAN, half a hole": "536.8 (0.88), 539.6 (1.36), 546.0 (0.61)", "LAK, whole hole": "535.8 (1.19), 538.2 (0.97), 546.4 (0.46)"}, "edge_eV": {"r²SCAN, whole hole": 533.25, "r²SCAN, half a hole": 533.15, "LAK, whole hole": 533.31}, "mean_energy_eV": {"r²SCAN, whole hole": 539.52, "r²SCAN, half a hole": 540.18, "LAK, whole hole": 539.51}}, "change_from_the_perfect_film_eV": {"edge": {"r²SCAN, whole hole": 1.63, "r²SCAN, half a hole": 1.68, "LAK, whole hole": 1.75}, "mean energy": {"r²SCAN, whole hole": 0.69, "r²SCAN, half a hole": 1.22, "LAK, whole hole": 0.74}}, "run_times": ["r²SCAN ground state, with core levels and field gradients, in VASP, 2 runs (168 to 169 atoms): 497 to 735 s each on 16 vCPUs (Intel Xeon).", "r²SCAN single point with a core hole, and its absorption at that density, in VASP, 2 runs (168 to 169 atoms): 1,944 to 2,692 s each on 16 vCPUs (AMD EPYC).", "r²SCAN single point with half a core hole, and its absorption at that density, in VASP, 2 runs (168 to 169 atoms): 1,361 to 1,427 s each on 16 vCPUs (Intel Xeon).", "LAK single point with a core hole, and its absorption at that density, in VASP, 2 runs (168 to 169 atoms): 2,001 to 3,023 s each on 16 vCPUs (AMD EPYC).", "LAK ground state, with core levels and field gradients, in VASP, 2 runs (168 to 169 atoms): 847 to 854 s each on 16 vCPUs (AMD EPYC)."]}